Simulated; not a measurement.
{"series": "Al adatoms on monolayer WSe₂, under strain", "what_changes": "the biaxial strain", "about": "These values are gathered from the members' own records, and the series may have further members that aren't given here. A pair of members is compared in the methods that have both. The methods disagree on it if two put it in opposite orders, each by more than any stated margin, and it's otherwise too close to tell if one is within that margin. Signs are counted likewise. A percentage is null where the mean size is within the margin. Agreement between methods doesn't show that they're right.", "quantities": [{"quantity": "barrier for hopping, in the easiest direction, in eV", "methods_and_checks": ["Plane-wave PAW in the DFT code. Sites and paths were searched on a learned potential that was corrected to each member's first method, and were converged in every semilocal one, while any hybrid's values are single points. A barrier for hopping is the highest saddle on the lowest route that was found from the adatom's lowest site to a copy of it, less that site's energy. On flat faces, mostly of metals, r²SCAN+rVV10's barriers have a median error of 26% against 87 measurements, which misses our mark of 20%. Only 9 of them weren't on metals."], "members": [{"member": "no strain", "note": "Its own record lists a doubt.", "r²SCAN+rVV10": 0.169, "rev-vdW-DF2": 0.172, "PBEsol": 0.235, "HSE06": 0.133}, {"member": "1.5% of biaxial tension", "note": "Its own record lists a doubt.", "r²SCAN+rVV10": 0.23, "rev-vdW-DF2": 0.175, "PBEsol": 0.236, "HSE06": 0.227}, {"member": "3% of biaxial tension", "note": "Its own record lists a doubt.", "r²SCAN+rVV10": 0.332, "rev-vdW-DF2": 0.278, "PBEsol": 0.324, "HSE06": 0.332}], "agreement": {"margin": 0.02, "all methods": {"on_each_member's_sign": {"agree": 3, "disagree": 0}, "on_each_pair's_order": {"agree": 2, "disagree": 0, "too_close_to_tell": 1}}, "rev-vdW-DF2 against r²SCAN+rVV10": {"on_each_member's_sign": {"agree": 3, "disagree": 0}, "on_each_pair's_order": {"agree": 2, "disagree": 0, "too_close_to_tell": 1}, "mean_difference": -0.0353, "mean_absolute_difference_as_percent_of_the_mean_size": 15.3, "mean_absolute_difference_in_changes_between_members_as_percent_of_their_mean_size": 35.6}, "PBEsol against r²SCAN+rVV10": {"on_each_member's_sign": {"agree": 3, "disagree": 0}, "on_each_pair's_order": {"agree": 2, "disagree": 0, "too_close_to_tell": 1}, "mean_difference": 0.0213, "mean_absolute_difference_as_percent_of_the_mean_size": 10.9, "mean_absolute_difference_in_changes_between_members_as_percent_of_their_mean_size": 45.4}, "HSE06 against r²SCAN+rVV10": {"on_each_member's_sign": {"agree": 3, "disagree": 0}, "on_each_pair's_order": {"agree": 3, "disagree": 0}, "mean_difference": -0.013, "mean_absolute_difference_as_percent_of_the_mean_size": 5.3, "mean_absolute_difference_in_changes_between_members_as_percent_of_their_mean_size": 22.1}}}, {"quantity": "adsorption energy, in eV", "methods_and_checks": ["Plane-wave PAW in the DFT code. Sites and paths were searched on a learned potential that was corrected to each member's first method, and were converged in every semilocal one, while any hybrid's values are single points. An adsorption energy is from the clean slab and the free atom, and is negative where the atom binds. Against 26 measured adsorption energies of metal atoms, nearly all on metals, r²SCAN+rVV10's median error is 26% (0.53 eV; always guessing the measured median gives 15%), and it binds too strongly in 21. That misses our mark of 10%."], "members": [{"member": "no strain", "note": "Its own record lists a doubt.", "r²SCAN+rVV10": -1.003, "rev-vdW-DF2": -1.072, "PBEsol": -1.244, "HSE06+D3(BJ)": -1.151}, {"member": "1.5% of biaxial tension", "note": "Its own record lists a doubt.", "r²SCAN+rVV10": -1.08, "rev-vdW-DF2": -1.083, "PBEsol": -1.249, "HSE06+D3(BJ)": -1.251}, {"member": "3% of biaxial tension", "note": "Its own record lists a doubt.", "r²SCAN+rVV10": -1.313, "rev-vdW-DF2": -1.277, "PBEsol": -1.405, "HSE06+D3(BJ)": -1.499}], "agreement": {"margin": 0.02, "all methods": {"on_each_member's_sign": {"agree": 3, "disagree": 0}, "on_each_pair's_order": {"agree": 2, "disagree": 0, "too_close_to_tell": 1}}, "rev-vdW-DF2 against r²SCAN+rVV10": {"on_each_member's_sign": {"agree": 3, "disagree": 0}, "on_each_pair's_order": {"agree": 2, "disagree": 0, "too_close_to_tell": 1}, "mean_difference": -0.012, "mean_absolute_difference_as_percent_of_the_mean_size": 3.2, "mean_absolute_difference_in_changes_between_members_as_percent_of_their_mean_size": 33.9}, "PBEsol against r²SCAN+rVV10": {"on_each_member's_sign": {"agree": 3, "disagree": 0}, "on_each_pair's_order": {"agree": 2, "disagree": 0, "too_close_to_tell": 1}, "mean_difference": -0.167, "mean_absolute_difference_as_percent_of_the_mean_size": 14.8, "mean_absolute_difference_in_changes_between_members_as_percent_of_their_mean_size": 48.1}, "HSE06+D3(BJ) against r²SCAN+rVV10": {"on_each_member's_sign": {"agree": 3, "disagree": 0}, "on_each_pair's_order": {"agree": 3, "disagree": 0}, "mean_difference": -0.168, "mean_absolute_difference_as_percent_of_the_mean_size": 14.9, "mean_absolute_difference_in_changes_between_members_as_percent_of_their_mean_size": 12.3}}}]}